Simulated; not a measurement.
{"formula": "C", "space_group": "P6_3/mmc", "property": "relaxed structure and ground state", "method": {"name": "RPBE", "program": "dft", "in_general": "The crystal is relaxed with density functional theory in a plane-wave PAW code, using RPBE, a GGA functional, with spin. DFT starts from a learned potential's guess (PET-MAD or PET-OMat) where that lies near the starting structure, and from the starting structure too where the guess goes far. A few collinear magnetic orders are tried wherever a moment survives, and the relaxation keeps the starting symmetry unless such an order lowers it. All this is at 0 K, for perfectly ordered crystals, without zero-point energy, spin–orbit coupling, a Hubbard U or long-range dispersion forces."}, "caution": "Some of these results are doubtful; see the notes after them.", "structure": {"cell": {"a": 2.477, "c": 9.804}, "sites": [["C", "2b", 0, 0, 0.25], ["C", "2c", "1/3", "2/3", 0.25]], "relaxed_in": "RPBE", "starting_structure": "a measured one from the Crystallography Open Database", "before_relaxation": {"space_group": "P6_3/mmc", "cell": {"a": 2.464, "c": 6.711}, "sites": [["C", "2b", 0, 0, 0.25], ["C", "2c", "1/3", "2/3", 0.25]]}}, "values": {"volume_Å3_per_atom": 13.02, "density_g_per_cm3": 1.53, "formation_energy_eV_per_atom": 0.0, "band_gap_eV": 0.0, "magnetic_order": "none"}, "measured": ["Measured at an unlisted temperature: a = 2.464 Å and c = 6.711 Å (Trucano and Chen, Nature, 1975; COD 9011577). The relaxed volume is 47.6% larger."], "notes_on_the_results": {"notes": ["Relaxed C: space group P6_3/mmc, 4 atoms in the primitive cell, 13.02 Å³ per atom, 1.53 g/cm³", "Neighbours: C1 has 3 C at 1.43 Å. C2 has 3 C at 1.43 Å.", "The strongest bonds, judged by their lengths, form layers, and the shortest contact between those is C–C at 4.90 Å.", "DFT ends in this structure both from the starting structure and from a learned potential's guess.", "Formation energy: 0.000 eV per atom, from graphite (space group P6_3/mmc).", "Magnetism: no moments survive from a start with parallel spins.", "Band gap (RPBE): none, or under 0.05 eV, as the valence and conduction bands touch or nearly do. The density of states at the Fermi level, averaged over about 0.1 eV, is under 0.02 per eV per atom."], "on_the_method": {"caveats": ["Its layers, chains or molecules are all but unbound in this functional, so its volume probably depends on where the relaxation stopped."]}}, "run_times": {"this_calculation": ["RPBE single point, 2 runs (4 atoms, spin-polarised): 1 s (243 k-points) and 2 s (324 k-points) on 4 vCPUs (AMD EPYC).", "RPBE relaxation, 6 runs (4 atoms): from 1 s (128 k-points, 2 steps) to 21 s (5,103 k-points, 7 steps) on 4 vCPUs (AMD EPYC), summing to 44 s.", "RPBE single point with band energies, 3 runs (4 atoms, 1,024 k-points): from 1 s (bands at 3 k-points) to 4 s (bands at 991 k-points) on 4 vCPUs (AMD EPYC), summing to 7 s.", "Together these used 3.6 vCPU-minutes."]}}